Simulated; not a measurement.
{"formula": "RbNiF3", "space_group": "Pm-3m", "property": "lattice thermal conductivity", "of": {"temperature_K": 300}, "method": {"name": "the phonons' Boltzmann equation with three-phonon, four-phonon and isotope scattering but none by spins, and wave-like tunnelling between branches, on forces from r²SCAN+U", "program": "The DFT code, phono3py 4.13 and FourPhonon 1.3, with our own scripts for the force constants", "known_error": "In our test of r²SCAN near 300 K on 44 crystals that are bonded in three dimensions, it lay typically 13% above single crystals' measured values and 50% above polycrystals', and one in ten was off by a factor of 2. None of those was a metal or a magnet, or held hydrogen."}, "notes": ["The crystal is taken as perfectly ordered, and any mixing of its elements on one kind of site, as in a solid solution, would usually lower the conductivity, and greatly if their masses differ widely.", "The conductivity is a mean over directions, for the perfect lattice as it is at 0 K, whether or not that survives to this temperature.", "The force constants were fitted to the forces in 46 randomly displaced supercells, with Born charges found by perturbation theory with PBEsol+U, on the crystal as relaxed in that, with a U of 6.2 eV on Ni.", "The forces are those of the antiferromagnetic state that was calculated, at 0 K. Heat that the spins carry is left out, and so is their scattering of phonons. That scattering would lower the lattice's part, above all where the spins are disordered. In our test at 300 K, MnF₂, MnO and MnTe, and NiO and Fe₂O₃ with a U, came out at 0.7 to 1.4 times their measured conductivities, but Cr₂O₃ at 3.4 times.", "The strongest bonds set the cubic forces' share, which says little of a loosely held atom.", "The carriers' medians are weighted by the heat that each mode carries, and that of the free path needn't be the product of the other two. These medians follow whichever modes still carry the heat, so more scattering can raise them.", "Branches are counted from the lowest at each wavevector.", "The phonons' mesh has 2,197 wavevectors, and a listed mode's share of the heat is that of all its equivalent wavevectors together. The modes nearest Γ also stand for the longer waves that the mesh misses, so their shares, and those of the lowest frequencies, depend on the mesh.", "Tunnelling between branches is in the conductivity, and is left out of the shares of the heat and of the medians.", "The heat capacity and the diffusivity too are the vibrations' alone.", "Wavevectors q are in the reciprocal axes of the conventional cell.", "The remaining notes are on the crystal's structure and ground state.", "In our tests on five chlorides and bromides, the gap in r²SCAN with a U was up to 1.5 eV too narrow. We have tested no fluoride, whose gap may be several eV too narrow.", "r²SCAN+U can choose the wrong magnetic order, or give one to a crystal that really has none."], "structure": {"cell": {"a": 4.078}, "sites": [["Rb", "1a", 0, 0, 0], ["Ni", "1b", 0.5, 0.5, 0.5], ["F", "3c", 0, 0.5, 0.5]], "relaxed_in": "r²SCAN+U (U = 2.4 eV on Ni)", "starting_structure": "a calculated one from the Materials Cloud three-dimensional crystals database, as copied in the data set Massive Atomic Diversity"}, "values": {"conductivity_W_per_m_K": 4.7, "isotopically_pure_conductivity_W_per_m_K": 4.7, "conductivity_in_100_nm_grains_W_per_m_K": 3.7, "frequency_below_which_heat_is_carried_in_100_nm_grains_cm-1": {"50%": 96, "90%": 245}, "percent_of_heat_by_the_lowest_three_branches_in_100_nm_grains": 55, "lattice_thermal_diffusivity_mm2_per_s": 1.7, "isochoric_heat_capacity_MJ_per_m3_K": 2.73, "heat_carriers": {"median_free_path_nm": 11, "median_speed_km_per_s": 2.7, "median_lifetime_ps": 4.2, "percent_of_heat_capacity_that_carries_half_the_heat": 2.1}, "frequency_below_which_heat_is_carried_cm-1": {"50%": 78, "90%": 226}, "percent_of_heat_by_frequency_cm-1": {"0 to 50": 32, "50 to 100": 29, "100 to 150": 9, "150 to 200": 16, "200 to 250": 7, "250 to 300": 2, "over 300": 5}, "percent_of_heat_by_branch": {"1": 20, "2": 20, "3": 24, "4": 5, "5": 8, "6": 6, "7 to 15": 17}, "modes_that_carry_the_most_heat": [{"branch": 3, "at": "q = (1/13, 1/13, 0)", "equivalent_wavevectors": 12, "frequency_cm-1": 47, "speed_km_per_s": 5.1, "lifetime_ps": 18, "percent_of_heat": 5.4}, {"branch": 3, "at": "q = (1/13, 0, 0)", "equivalent_wavevectors": 6, "frequency_cm-1": 34, "speed_km_per_s": 5.3, "lifetime_ps": 27, "percent_of_heat": 5.1}, {"branch": 1, "at": "q = (1/13, 1/13, 0)", "equivalent_wavevectors": 12, "frequency_cm-1": 27, "speed_km_per_s": 3.0, "lifetime_ps": 31, "percent_of_heat": 3.2}, {"branch": 2, "at": "q = (1/13, 0, 0)", "equivalent_wavevectors": 6, "frequency_cm-1": 19, "speed_km_per_s": 3.0, "lifetime_ps": 51, "percent_of_heat": 3.1}, {"branch": 1, "at": "q = (1/13, 0, 0)", "equivalent_wavevectors": 6, "frequency_cm-1": 19, "speed_km_per_s": 3.0, "lifetime_ps": 51, "percent_of_heat": 3.1}, {"branch": 3, "at": "q = (2/13, 1/13, 0)", "equivalent_wavevectors": 24, "frequency_cm-1": 72, "speed_km_per_s": 4.5, "lifetime_ps": 7.3, "percent_of_heat": 2.7}, {"branch": 3, "at": "q = (1/13, 1/13, 1/13)", "equivalent_wavevectors": 8, "frequency_cm-1": 57, "speed_km_per_s": 5.0, "lifetime_ps": 12, "percent_of_heat": 2.1}, {"branch": 2, "at": "q = (1/13, 1/13, 0)", "equivalent_wavevectors": 12, "frequency_cm-1": 28, "speed_km_per_s": 3.0, "lifetime_ps": 19, "percent_of_heat": 2.0}], "heat_capacity_weighted_anharmonic_linewidth_percent_of_frequency": 2.6, "cubic_forces_at_classical_thermal_displacements_percent_of_harmonic": 25, "four_phonon_percent_of_heat_carrying_phonons_scattering": 10, "tunnelling_percent_of_conductivity": 5}, "ground_state": {"method": "r²SCAN+U", "program": "dft", "energy_above_hull_meV_per_atom": 0, "magnetic_order": "antiferromagnetic"}, "notes_on_the_results": {"notes": ["The conductivity would be 11% higher without four-phonon scattering, and unchanged in the relaxation-time approximation.", "Our own correction for the longest sound waves, which phono3py's mesh samples poorly, gives 10% of the conductivity.", "The grains' walls are taken to scatter every phonon. The conductivity in grains includes 0.25 W/(m K) of tunnelling, which was calculated again with the walls' scattering added to the modes' widths.", "Tunnelling isn't calculated again for the mean values without four-phonon scattering and with one isotope of each element, but is held at 0.25 W/(m K).", "By the fitted force constants, the lowest optical mode at Γ is 133 cm⁻¹, with 56% of its kinetic energy on Rb, 30% on Ni and 14% on F; and the lowest mode of the waves that double the cell, at X, is 95 cm⁻¹, moving the atoms mostly across the wavevector, with 96% of its kinetic energy on Rb. A mode can be low because its atoms are heavy, so these shares needn't show which atom is held most loosely.", "A separate calculation of its harmonic spectrum, by frozen waves, found no imaginary mode at its own wavevectors."]}, "run_times": {"this_property": ["Drawing of randomly displaced supercells: 1 s on 4 vCPUs (AMD EPYC).", "r²SCAN+U single point, 44 runs (spin-polarised): from 10 s (50 atoms, 6 k-points) to 23 s (50 atoms, 12 k-points) on 16 vCPUs (AMD EPYC), summing to 11 min.", "r²SCAN+U single point, 6 runs (30 atoms, 9 k-points, spin-polarised): 19 to 23 s each on 4 vCPUs (AMD EPYC), summing to 2.0 min.", "PBEsol+U single point, 2 runs (10 atoms, spin-polarised): 5 s (4×4×4 k-mesh) and 7 s (7×7×7 k-mesh) on 4 vCPUs (AMD EPYC).", "PBEsol+U relaxation (10 atoms, 4×4×4 k-mesh, spin-polarised, 5 steps): 7 s on 4 vCPUs (AMD EPYC).", "PBEsol+U single point with band energies, 3 runs (10 atoms, 7×7×7 k-mesh, spin-polarised): from 8 s (bands at 11 k-points) to 10 s (bands at 34 k-points) on 4 vCPUs (AMD EPYC), summing to 27 s.", "PBEsol+U DFPT permittivity and Born charges with their ground state (10 atoms, 4×4×4 k-mesh, further k-points of its own for the field's response, spin-polarised): 22 s on 4 vCPUs (AMD EPYC).", "phono3py and FourPhonon, phonon Boltzmann transport with three-phonon scattering and randomly sampled four-phonon processes, after a fit of force constants to given forces (5 atoms, 2,197 three-phonon q-points): 65 s on 16 vCPUs (Intel Xeon).", "Together these used 3.4 vCPU-hours."]}}